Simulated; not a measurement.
{"formula": "Sc2OI3", "space_group": "C2/m", "property": "orbital make-up of the electronic states", "method": {"name": "r²SCAN+rVV10, with Löwdin's projections of the states", "program": "our DFT code", "known_error": "In our tests on 61 crystals, our DFT code and VASP agreed within 0.05 eV on a centre and 1 point on a share nine times in ten, but another choice of orbitals often changes a share by 10 to 60% of itself, and typically moves a centre by 0.1 eV, or by 0.3 for an early metal's d and 0.7 for a metal's p."}, "notes": ["Our DFT code projects the states on free atoms' orbitals, made orthogonal by Löwdin's method, and our own script averages over energy, so counts and shares are approximate.", "A shell's centre is the mean energy of the middle 80% of its filled states, over all its element's atoms, and its marks are the means around their 10% and 90% points. Its count includes its share of the bonds, so a formally empty shell has one too.", "What a shell has below the lowest energy that is counted, as in the 2s bands of N, O and F, is left out, so its count can be short.", "Energies are from the valence-band top, and states are counted down to −12 eV. A shell may have gaps between its marks, so its centre is a mean and needn't be a level. Weight in a distant band can pull a mark far out, and the centre too.", "The shares of the highest filled and the lowest empty state are means over any states that are degenerate with them. Those within 0.3 eV can differ, since a flatter band nearby can outweigh that state.", "The rest of the states lies in shells that aren't named, such as most elements' outer s, or in no orbital, as between the atoms. Most metals' empty p shells aren't projected on, so their neighbours' counts and shares take in part of that weight.", "The d shell of Sc is wide enough to take in part of the neighbours' states, so its weight in the filled states can be too high.", "These states are calculated without spin–orbit coupling, which would split I 5p."], "caution": "The crystal's structure or ground state is in some doubt; see the notes after the results.", "values": {"filled_shells": {"Sc 3d": {"electrons_per_atom": 1.5, "centre_eV": -3.54, "lower_mark_eV": -6.3, "upper_mark_eV": -0.2}, "O 2p": {"electrons_per_atom": 4.9, "centre_eV": -5.93, "lower_mark_eV": -6.5, "upper_mark_eV": -4.2}, "I 5p": {"electrons_per_atom": 5.3, "centre_eV": -3.54, "lower_mark_eV": -5.0, "upper_mark_eV": -2.2}}, "shares_within_0.3_eV_of_the_valence_band_top_percent": {"Sc 3d": 77, "O 2p": 6, "I 5p": 6, "the rest": 11}, "shares_within_0.3_eV_of_the_conduction_band_bottom_percent": {"Sc 3d": 83, "I 5p": 12, "the rest": 5}, "shares_of_the_highest_filled_state_percent": {"Sc 3d": 81, "O 2p": 7, "I 5p": 4, "the rest": 9}, "shares_of_the_lowest_empty_state_percent": {"Sc 3d": 78, "I 5p": 15, "O 2p": 1, "the rest": 7}}, "structure": {"cell": {"a": 18.465, "b": 3.828, "c": 10.501, "beta": 110.88}, "sites": [["Sc", "4i", 0.0731, 0, 0.4693], ["Sc", "4i", 0.4274, 0, 0.2652], ["O", "4i", 0.0439, 0, 0.641], ["I", "4i", 0.141, 0, 0.9571], ["I", "4i", 0.3006, 0, 0.3664], ["I", "4i", 0.4193, 0, 0.7482]], "relaxed_in": "r²SCAN+rVV10", "starting_structure": "a calculated one from the Open Quantum Materials Database"}, "ground_state": {"method": "r²SCAN+rVV10", "program": "our DFT code", "energy_above_hull_meV_per_atom": 7, "magnetic_order": "none"}, "notes_on_the_results": {"notes": ["The remaining notes are on the crystal's structure and ground state.", "In r²SCAN+rVV10, a gap as narrow as this crystal's is often half the real one, or less."]}, "run_times": {"this_property": ["Our DFT code, r²SCAN+rVV10 single point with density of states (12 atoms, 192 k-points, 1,350-point k-mesh for the density of states): 56 s on 16 vCPUs (AMD EPYC)."]}}